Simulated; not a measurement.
{"formula": "RbPaS3", "space_group": "Pm-3m", "property": "point defect", "of": {"defect": "P on S's site"}, "method": {"name": "HSE06 supercell at one k-point, with the atoms held where r²SCAN+rVV10 left them after a search in PBEsol, and corrected for its size", "program": "VASP 6.6.1, with our DFT code for the band gap and the permittivities, and pydefect 0.10.1 for the correction"}, "notes": ["Charges from +3 to −1 were calculated, in a supercell of 50 atoms whose images lie 11.7 Å apart. There, at one mean-value k-point, away from Γ, VASP relaxed 18 defect structures with PBEsol, and then, with r²SCAN+rVV10, the best at each charge that the defect held. A relaxation stops, often at its first step in the second functional, once it is predicted to gain under 4 meV more in the first or 8 meV in the second, and that gain is counted. One that runs out of steps may have up to 50 meV left. The size correction (after Kumagai and Oba) uses a static permittivity of 26.", "Only the nearest neighbours are listed, so longer bonds may be left out.", "The remaining notes are on the crystal's structure and ground state.", "Few compounds of Pa have been made, so a missing competing phase is likelier than usual.", "The gap in r²SCAN+rVV10 is typically 20 to 30% too narrow, by our tests.", "With spin–orbit coupling a gap in r²SCAN+rVV10 is usually too narrow, so it needn't be nearer the real one than the gap without."], "caution": "Some of these results are doubtful; see the notes after them.", "structure": {"cell": {"a": 5.238}, "sites": [["Rb", "1a", 0, 0, 0], ["Pa", "1b", 0.5, 0.5, 0.5], ["S", "3c", 0, 0.5, 0.5]], "relaxed_in": "r²SCAN+rVV10", "starting_structure": "a calculated one from the Open Quantum Materials Database"}, "values": {"host_band_gap_eV": 2.12, "stable_charges": [3, 2, 1, -1], "further_charges_may_be_stable": true, "transition_levels": [{"charges": "+3/+2", "above_valence_band_eV": 0.01, "below_conduction_band_eV": 2.11}, {"charges": "+2/+1", "above_valence_band_eV": 0.68, "below_conduction_band_eV": 1.45}, {"charges": "+1/-1", "above_valence_band_eV": 0.88, "below_conduction_band_eV": 1.25}]}, "ground_state": {"method": "r²SCAN+rVV10", "program": "our DFT code", "energy_above_hull_meV_per_atom": 0, "magnetic_order": "none"}, "notes_on_the_results": {"notes": ["VASP then ran HSE06 on six of the defect's structures and on the perfect cell, with the atoms held. Those are the states that were stable in r²SCAN or might become so, and the hybrid hasn't tested any other charge. The valence-band top is the perfect cell's highest level, moved by r²SCAN's step from its k-point to the true top, and the gap of 2.1 eV is HSE06's by our DFT code. These values leave out spin–orbit coupling, which narrows the ground state's gap by 0.28 eV.", "As the Fermi level rises through the gap, the defect's charge goes from +3 to +2, then +1, then −1. (+3/+2) lies 0.01 eV above the valence-band top and 2.11 eV below the conduction-band bottom. (+2/+1) lies 0.68 eV above the valence-band top and 1.45 eV below the conduction-band bottom. (+1/−1) lies 0.88 eV above the valence-band top and 1.25 eV below the conduction-band bottom. It takes more than one electron at once, but there the charge 0 lies 0.00 eV higher, so near that a negative U isn't shown.", "Counting from the valence-band top, the study from r²SCAN+rVV10's energies, in the same gap, has (+3/+2) at 0.07 eV; (+2/+1) at 0.56 eV; (+1/0) at 0.78 eV; (0/−1) at 0.85 eV.", "At a charge of −1, it has 2 Pa at 2.61 Å, where S had 2 Pa at 2.62 Å. At a charge of +1, it has 1 S at 2.17 Å and 2 Pa at 2.69 to 2.80 Å, where S had 2 Pa at 2.62 Å, and lies 0.8 Å off the site, and one S atom has moved 1.0 Å towards the defect's site. At a charge of +2, with one unpaired electron and 51% of the atoms' spin on one P, it has 1 S at 2.09 Å and 1 Pa at 2.74 Å, where S had 2 Pa at 2.62 Å (of which 1 Pa is now 2.93 Å away), and lies 0.6 Å off the site, and one S atom has moved 1.3 Å towards the defect's site. At a charge of +3, it has 1 S at 2.03 Å and 1 Pa at 2.76 Å, where S had 2 Pa at 2.62 Å (of which 1 Pa is now 2.92 Å away), and lies 0.5 Å off the site, and one S atom has moved 1.4 Å towards the defect's site.", "At a charge of +3, HSE06 leaves a force of 0.7 eV/Å, net of any in the perfect cell, on an atom, so that state might gain up to some tenths of an eV by relaxing.", "Much of the conduction-band bottom lies on Pa, whose 5f levels r²SCAN+rVV10 misplaces, so the defect's levels are less sure than usual. That near the valence-band top, and at so high a charge, (+3/+2) may not lie in the gap at all, given the error of the correction for the cell's size."], "on_the_method": {"known_error": "Only two deep acceptors' levels were checked, which were 0.06 and 0.13 eV deeper than measured."}}, "run_times": {"this_property": ["Our DFT code, r²SCAN single point, 2 runs (5 atoms): 4 s (54 k-points) and 6 s (256 k-points) on 4 vCPUs (AMD EPYC).", "Our DFT code, r²SCAN single point with band energies, 3 runs (5 atoms): from 4 s (54 k-points, bands at 9 k-points) to 6 s (128 k-points, bands at 4 k-points) on 4 vCPUs, summing to 16 s.", "Our DFT code, HSE06 single point (5 atoms, 54 k-points): 8 s on 16 vCPUs (Intel Xeon).", "Our DFT code, r²SCAN DFPT Γ-point phonons, permittivity and Born charges with their ground state (5 atoms, 5×5×5 k-mesh, 6×6×6 k-mesh for the field's response in a reduced basis, 10×10×10 k-mesh for the sum of the electric susceptibility): 2.3 min on 4 vCPUs (Intel Xeon).", "pydefect, finite-size charge corrections, 31 runs: 1 to 3 s each on 4 vCPUs (AMD EPYC), summing to 71 s.", "Its runs, timed or not, include those on the perfect crystal, and the semilocal search for the defect's structures."]}}